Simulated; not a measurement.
{"formula": "MgNb4O10", "space_group": "P1", "property": "Seebeck coefficient against doping and temperature", "of": {"carriers": "holes"}, "method": {"name": "Boltzmann equation at a constant relaxation time, on r²SCAN's bands with spin–orbit coupling", "program": "The DFT code and BoltzTraP2 26.3.1", "known_error": "In our tests on 18 doped crystals with gaps under 1 eV in r²SCAN, it missed 76 measured coefficients by 24 μV/K in the median, and nine in ten by under 100."}, "notes": ["BoltzTraP2 interpolated the bands from 394 k-points that symmetry leaves distinct, and misses further points near the edges by about 1 meV.", "The undoped values hang on the gap, and the coefficient above all on the assumption that electrons and holes have the same relaxation time. At 300 K they hold only for a perfect crystal, since a real one's defects can outnumber so few carriers. At 300 K the coefficient can be tens of μV/K off, since the sums count no state over 18 kT from the Fermi level.", "Each mass is that of one parabolic band with as many holes and the same conductivity or Seebeck coefficient. Those are of the holes alone, and count the undoped crystal's own among them.", "The values without an axis are for grains of all orientations side by side. In so low a symmetry the axes are the conductivity's principal ones, which are found anew at each doping and temperature.", "While one sign of carrier conducts, the coefficient depends on how the relaxation time changes with energy, and not on its length. The second set of values has scattering in proportion to the density of states, which in doped crystals missed measurements by more, nearly always falling short, and sometimes had the wrong sign.", "The highest power factor is sought among the dopings of 10¹⁷ to 10²¹ per cm³ that give the coefficient the carriers' own sign, and leave the Fermi level within 0.5 eV of the gap.", "Doping only moves the Fermi level in the static crystal's bands, which is crude at 10²¹ per cm³. Phonon drag and polarons are left out, and whether the crystal can be so doped or so heated isn't calculated."], "caution": "Some of these results are doubtful; see the notes after them.", "values": {"net_doping_per_cm3": [1e+18, 1e+19, 1e+20, 1e+21], "seebeck_coefficient_microvolt_per_K": {"300 K": [692, 494, 299, 120], "600 K": [-116, 418, 362, 167], "900 K": [-179, -125, 246, 183]}, "seebeck_coefficient_with_scattering_by_density_of_states_microvolt_per_K": {"300 K": [627, 429, 237, 72], "600 K": [-359, 200, 316, 133], "900 K": [-291, -269, 79, 160]}, "seebeck_coefficient_by_axis_microvolt_per_K": {"best conducting": {"300 K": [700, 502, 306, 125], "600 K": [58, 478, 367, 170], "900 K": [-332, 25, 305, 184]}, "second": {"300 K": [679, 481, 286, 115], "600 K": [-380, 259, 360, 171], "900 K": [-42, -312, 94, 186]}, "third": {"300 K": [678, 480, 282, 89], "600 K": [180, 408, 334, 138], "900 K": [-22, 38, 257, 161]}}, "conductivity_over_relaxation_time_1e18_per_ohm_m_s": {"300 K": [0.012, 0.12, 1.2, 10], "600 K": [0.066, 0.1, 0.87, 7.8], "900 K": [0.64, 0.6, 0.82, 6.0]}, "conductivity_over_relaxation_time_by_axis_1e18_per_ohm_m_s": {"best conducting": {"300 K": [0.023, 0.23, 2.3, 22], "600 K": [0.1, 0.21, 1.8, 16], "900 K": [0.91, 0.89, 1.6, 13]}, "second": {"300 K": [0.008, 0.079, 0.78, 6.6], "600 K": [0.082, 0.076, 0.56, 5.0], "900 K": [0.9, 0.81, 0.65, 3.9]}, "third": {"300 K": [0.0042, 0.042, 0.41, 3.0], "600 K": [0.014, 0.031, 0.26, 2.0], "900 K": [0.11, 0.11, 0.21, 1.5]}}, "undoped_seebeck_coefficient_microvolt_per_K": {"300 K": -320, "600 K": -219, "900 K": -184}, "undoped_seebeck_coefficient_with_scattering_by_density_of_states_microvolt_per_K": {"300 K": -692, "600 K": -406, "900 K": -293}, "undoped_seebeck_coefficient_by_axis_microvolt_per_K": {"best conducting": {"300 K": -165, "600 K": -116, "900 K": -337}, "second": {"300 K": -654, "600 K": -376, "900 K": -47}, "third": {"300 K": 279, "600 K": 83, "900 K": -29}}, "undoped_conductivity_over_relaxation_time_1e18_per_ohm_m_s": {"300 K": 0.00013, "600 K": 0.07, "900 K": 0.65}, "undoped_conductivity_over_relaxation_time_by_axis_1e18_per_ohm_m_s": {"best conducting": {"300 K": 0.0002, "600 K": 0.1, "900 K": 0.92}, "second": {"300 K": 0.00016, "600 K": 0.094, "900 K": 0.9}, "third": {"300 K": 3.6e-05, "600 K": 0.014, "900 K": 0.11}}, "undoped_carriers_of_each_sign_per_cm3": {"300 K": 3700000000000000.0, "600 K": 2.4e+18, "900 K": 2.7e+19}, "fermi_level_below_the_valence_band_top_eV": {"300 K": [-0.14, -0.08, -0.02, 0.06], "600 K": [-0.29, -0.22, -0.11, 0.03], "900 K": [-0.31, -0.3, -0.21, -0.02]}, "conductivity_mass_in_electron_masses": {"300 K": [2.4, 2.4, 2.4, 2.7], "600 K": [3.2, 3.2, 3.2, 3.6], "900 K": [4.2, 4.2, 4.2, 4.7]}, "seebeck_mass_in_electron_masses": {"300 K": [4.7, 4.7, 4.7, 4.5], "600 K": [4.0, 4.0, 3.9, 3.6], "900 K": [3.1, 3.1, 3.1, 2.8]}, "highest_power_factor_over_relaxation_time_1e10_W_per_m_K2_s": {"300 K": 16, "600 K": 22, "900 K": 20}, "doping_at_that_power_factor_per_cm3": {"300 K": 6e+20, "600 K": 8e+20, "900 K": 9e+20}, "seebeck_coefficient_at_that_power_factor_microvolt_per_K": {"300 K": 161, "600 K": 190, "900 K": 193}, "gap_of_these_bands_eV": 0.55}, "structure": {"cell": {"a": 5.039, "b": 5.611, "c": 6.912, "alpha": 76.69, "beta": 69.39, "gamma": 89.98}, "sites": [["Mg", "1a", 0, 0, 0], ["Nb", "1a", 0.1622, 0.4451, 0.622], ["Nb", "1a", 0.3569, 0.8457, 0.2815], ["Nb", "1a", 0.6344, 0.9206, 0.6842], ["Nb", "1a", 0.8945, 0.3805, 0.2152], ["O", "1a", 0.0092, 0.7988, 0.5482], ["O", "1a", 0.1009, 0.6856, 0.152], ["O", "1a", 0.1836, 0.1492, 0.1722], ["O", "1a", 0.3173, 0.1258, 0.7225], ["O", "1a", 0.4191, 0.6434, 0.7139], ["O", "1a", 0.5061, 0.4953, 0.3418], ["O", "1a", 0.6364, 0.0183, 0.3372], ["O", "1a", 0.6566, 0.893, 0.9549], ["O", "1a", 0.8968, 0.2857, 0.5336], ["O", "1a", 0.8963, 0.3755, 0.9439]], "relaxed_in": "r²SCAN", "starting_structure": "a calculated one from the Materials Project"}, "ground_state": {"method": "r²SCAN", "program": "dft", "energy_above_hull_meV_per_atom": 73, "magnetic_order": "none"}, "notes_on_the_results": {"notes": ["The undoped crystal's own electrons and holes change the coefficient by 10 μV/K or more up to 10¹⁹ per cm³ at 600 K and up to 10²⁰ at 900 K, and the second set's often at heavier doping and lower temperature too. Those values, of which some even have their sign reversed, hang on the gap, and on giving electrons and holes the same relaxation time. r²SCAN usually makes a gap too narrow. HSE06 gives these bands a gap of 1.26 eV.", "The bands have a gap of 0.55 eV, against a gap of 0.56 eV without spin–orbit coupling.", "Within 0.3 eV of their top, the valence bands have maxima at the zone-boundary point k = (0.5, 0, 0.5) (one valley). Here k is in the reciprocal axes of the conventional cell. Valleys with a barrier of under 15 meV between them count as one.", "The remaining notes are on the crystal's structure and ground state.", "Learned potentials relaxed some other structures of this formula and put them higher, and DFT didn't calculate them, so one may still be lower.", "At its size, the gap in r²SCAN is typically 20 to 40% too narrow, by our tests, and can be under half the real one."]}, "run_times": {"this_property": ["r²SCAN+SOC single point with band energies, 3 runs (15 atoms, 120 k-points): from 56 s (bands at 122 k-points) to 65 s (bands at 156 k-points) on 16 vCPUs (AMD EPYC), summing to 3.0 min.", "BoltzTraP2, band interpolation and Boltzmann transport (15 atoms, 10 bands, 394 irreducible k-points): 5 s on 4 vCPUs (AMD EPYC).", "BoltzTraP2, band interpolation and search for valleys (15 atoms, 10 bands, 394 irreducible k-points): 3 s on 4 vCPUs (AMD EPYC).", "Together these used 49 vCPU-minutes."]}}